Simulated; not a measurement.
{"material": "amorphous Ta₅₄Hf₄₆ oxide", "family": "amorphous high-κ oxides", "design": {"base": "Hf", "second": "Ta", "second_percent": 54, "third": null, "third_percent": 0, "fourth": null, "fourth_percent": 0, "nitrogen": 0}, "nominal_atomic_percent": {"Hf": 14.07, "O": 69.42, "Ta": 16.51}, "method": "One cell of this glass, which learned potentials quenched from the melt and DFT then relaxed. One cell's values scatter about the glass's. Springs kept the hot anions from pairing. So fast a quench leaves more disorder than a real glass has, and the composition may really crystallise or unmix. VASP then calculated the cells in r²SCAN+rVV10 at one k-point, without spin. A cell counts as relaxed if no force is over 0.15 eV/Å. A learned potential proposes how the ions follow a strain or a field, and directions in which it slides are pinned. That can leave one cell's modulus a fifth too high. The moduli are Voigt's averages, an upper bound. Neighbours are counted within 1.32 times the cation's usual distance to its three nearest anions, and their means are over the cations. The mean bond length averages each kind of bond's median. The formation energy is from the elements' crystals and molecules, whose runs had their own cutoff and k-meshes, with no correction. The electrons' responses are plain r²SCAN's. The spectrum is of independent electrons on a finer mesh, with the empty bands raised by HSE06's shift. Tauc's line is fitted where α is 30,000 to 200,000 per cm, and no gap is given where it ends well below the cells' lowest transitions. The index is at 633 nm, from ε∞ in a finite field, with that spectrum's dispersion.", "check_against_measurements": {"summary": "Against measurements on dense films and bulk glasses of oxides and oxynitrides, this method's mean error, and its root-mean-square error in a change, were: density 1% low and 5% (45 cases); Young's modulus 18% low and 21% (29 cases); index 1% high and 3% (34 cases); dielectric constant κ 3% low and 37% (76 cases); Tauc gap 13% low and 23% (31 cases, and 1 with no value). Over amorphous materials of all sorts, they were 1% high and 2% for 50 bond lengths, and 1% high and 13% for 53 coordination numbers. No formation energy or thermal conductivity was compared.", "properties": {"density": {"bar": "met", "least_change_taken_as_resolved": "12%"}, "Young's modulus": {"bar": "missed, with an error in a change of 21% (23% among films), against a bar of 11% and 64% for predicting no change", "least_change_taken_as_resolved": "26%"}, "refractive index": {"bar": "missed, with an error in a change of 4.1% among films, against a bar of 3.5% and 19% for predicting no change", "least_change_taken_as_resolved": "7%"}, "dielectric constant κ": {"bar": "missed, with an error in a change of 37% (45% among films), against a bar of 15% and 90% for predicting no change", "least_change_taken_as_resolved": "57%"}, "Tauc gap": {"bar": "missed, with an error in a change of 23%, against a bar of 9% and 39% for predicting no change", "least_change_taken_as_resolved": "26%"}, "mean bond length": {"bar": "missed, with an error in a change of 2.7% among films, against a bar of 2% and 22% for predicting no change", "least_change_taken_as_resolved": "4%"}, "mean coordination number": {"bar": "missed, with an error in a change of 13% (15% among films), against a bar of 10% and 69% for predicting no change", "least_change_taken_as_resolved": "17%"}}}, "atoms_in_the_cell": {"Hf": 14, "O": 68, "Ta": 16}, "density_g_per_cm3": 8.205, "youngs_modulus_gpa": 120.117, "mean_coordination": 5.867, "mean_bond_length_angstrom": 2.027, "formation_energy_ev_per_atom": -3.327, "static_dielectric_constant": 16.586, "refractive_index": 2.066, "tauc_gap_ev": 4.914, "bulk_modulus_gpa": 92.856, "shear_modulus_gpa": 46.76, "electronic_dielectric_constant": 4.123, "hse06_gap_between_levels_at_gamma_ev": 4.809, "failures": [], "structure_from_the_learned_potential": {"cubic_cell_side_angstrom": 11.008, "positions_angstrom": {"Hf": [[3.087, 4.389, 8.666], [10.854, 4.341, 6.979], [6.664, 0.487, 3.62], [4.073, 10.582, 1.166], [7.351, 0.248, 0.608], [9.63, 1.064, 6.396], [9.443, 8.155, 10.433], [4.791, 7.975, 9.431], [8.196, 4.993, 1.583], [9.747, 1.298, 2.619], [0.381, 4.831, 3.238], [6.663, 7.999, 1.113], [6.067, 4.862, 9.589], [5.319, 5.378, 3.342]], "O": [[8.379, 10.942, 2.447], [5.02, 4.001, 7.692], [1.128, 7.983, 6.961], [0.391, 9.032, 3.796], [7.941, 8.348, 2.825], [6.891, 3.134, 5.753], [5.982, 10.219, 2.05], [2.76, 9.914, 2.783], [5.923, 9.571, 8.757], [6.677, 1.805, 1.889], [9.078, 1.478, 0.461], [2.413, 10.589, 0.084], [5.727, 6.939, 4.489], [2.077, 3.882, 3.485], [7.42, 3.27, 9.132], [2.088, 1.352, 3.592], [10.757, 6.693, 9.911], [2.769, 8.393, 9.272], [6.681, 7.869, 6.679], [5.326, 0.815, 10.989], [4.494, 3.807, 2.218], [9.622, 3.389, 2.837], [4.803, 8.788, 0.312], [10.665, 0.675, 4.44], [6.171, 6.855, 10.389], [4.214, 8.604, 7.174], [3.75, 6.551, 2.658], [9.502, 6.09, 2.979], [1.82, 8.109, 1.298], [3.876, 1.55, 1.875], [4.315, 6.02, 8.987], [1.095, 6.622, 3.714], [7.209, 4.265, 3.329], [9.325, 4.07, 0.076], [5.183, 1.653, 4.256], [3.267, 2.208, 5.708], [2.822, 2.4, 8.376], [9.694, 1.37, 8.422], [7.932, 5.408, 5.513], [10.018, 6.21, 7.083], [7.823, 9.326, 0.034], [0.543, 2.115, 6.676], [3.44, 8.292, 4.709], [0.366, 5.109, 1.296], [10.911, 9.557, 10.232], [1.788, 4.527, 10.137], [9.042, 8.25, 8.26], [8.359, 1.65, 4.349], [0.294, 0.097, 1.969], [4.525, 3.544, 10.271], [9.201, 3.047, 6.457], [8.453, 6.746, 0.509], [10.41, 4.453, 4.969], [6.489, 6.212, 1.96], [4.516, 4.109, 4.777], [9.35, 8.062, 5.28], [1.735, 4.773, 7.274], [5.301, 1.19, 7.294], [10.57, 10.247, 6.79], [7.531, 0.775, 9.607], [6.645, 4.079, 0.481], [10.248, 8.503, 1.443], [7.425, 5.692, 8.337], [2.199, 10.853, 8.248], [10.378, 3.821, 8.935], [7.883, 0.03, 6.78], [5.979, 9.977, 4.811], [2.137, 10.603, 5.76]], "Ta": [[2.181, 1.365, 7.031], [1.327, 10.706, 4.038], [8.965, 2.494, 9.712], [8.054, 6.578, 6.913], [6.61, 0.131, 8.11], [3.49, 2.618, 3.593], [8.513, 3.695, 4.681], [5.22, 2.666, 0.813], [10.302, 8.448, 6.846], [0.918, 9.708, 0.769], [0.028, 4.982, 10.488], [5.242, 8.413, 5.45], [2.454, 7.763, 3.107], [2.466, 9.123, 7.632], [9.663, 7.946, 3.194], [5.181, 2.887, 6.206]]}}, "structure_relaxed_by_dft": {"cubic_cell_side_angstrom": 10.947, "positions_angstrom": {"Hf": [[3.06, 4.392, 8.677], [10.804, 4.33, 6.929], [6.639, 0.459, 3.634], [4.055, 10.516, 1.135], [7.347, 0.212, 0.632], [9.604, 1.06, 6.379], [9.384, 8.097, 10.342], [4.767, 7.951, 9.288], [8.208, 4.947, 1.57], [9.695, 1.295, 2.601], [0.364, 4.821, 3.2], [6.579, 7.924, 1.054], [6.061, 4.822, 9.512], [5.336, 5.359, 3.327]], "O": [[8.358, 10.832, 2.476], [5.02, 4.029, 7.66], [1.112, 7.918, 6.901], [0.378, 8.936, 3.79], [7.791, 8.293, 2.769], [6.839, 3.086, 5.718], [5.929, 10.167, 2.059], [2.747, 9.819, 2.743], [5.926, 9.581, 8.707], [6.674, 1.782, 1.892], [9.078, 1.437, 0.504], [2.383, 10.555, 0.079], [5.769, 6.935, 4.455], [2.034, 3.816, 3.317], [7.344, 3.15, 9.032], [2.119, 1.294, 3.571], [10.712, 6.673, 9.731], [2.737, 8.348, 9.249], [6.425, 7.641, 6.865], [5.338, 0.799, 10.892], [4.514, 3.79, 2.203], [9.553, 3.396, 2.795], [4.771, 8.747, 0.252], [10.62, 0.669, 4.435], [6.179, 6.838, 10.243], [4.132, 8.679, 7.155], [3.816, 6.56, 2.576], [9.409, 6.101, 3.031], [1.777, 8.017, 1.271], [3.874, 1.537, 1.842], [4.293, 6.0, 8.924], [1.195, 6.519, 3.768], [7.171, 4.243, 3.313], [9.28, 3.985, 0.047], [5.157, 1.631, 4.234], [3.226, 2.242, 5.647], [2.842, 2.417, 8.342], [9.738, 1.342, 8.396], [7.862, 5.365, 5.534], [9.973, 6.222, 6.955], [7.77, 9.247, 0.024], [0.557, 2.161, 6.612], [3.45, 8.246, 4.671], [0.172, 5.238, 1.29], [10.857, 9.49, 10.131], [1.769, 4.486, 10.171], [8.933, 8.195, 8.177], [8.327, 1.643, 4.318], [0.303, 0.078, 1.986], [4.5, 3.55, 10.218], [9.14, 3.029, 6.454], [8.454, 6.661, 0.472], [10.351, 4.406, 4.927], [6.479, 6.128, 1.889], [4.474, 4.117, 4.739], [9.178, 8.093, 5.222], [1.731, 4.775, 7.262], [5.183, 1.206, 7.269], [10.528, 10.18, 6.777], [7.585, 0.743, 9.595], [6.658, 4.024, 0.444], [10.152, 8.474, 1.411], [7.6, 5.558, 8.405], [2.094, 10.852, 8.265], [10.301, 3.823, 8.856], [7.822, 0.103, 6.765], [6.018, 9.895, 4.869], [2.141, 10.556, 5.757]], "Ta": [[2.174, 1.377, 7.006], [1.321, 10.623, 4.024], [8.92, 2.443, 9.663], [7.979, 6.528, 6.951], [6.558, 0.224, 8.103], [3.481, 2.604, 3.549], [8.458, 3.672, 4.669], [5.229, 2.646, 0.797], [10.223, 8.371, 6.765], [0.902, 9.636, 0.755], [10.946, 4.982, 10.4], [5.204, 8.354, 5.47], [2.467, 7.698, 3.066], [2.365, 9.122, 7.63], [9.52, 7.953, 3.17], [5.119, 2.89, 6.182]]}}, "run_times": ["melt and quench on the learned potential PET-MAD-S 1.6, 5 runs (98 to 102 atoms): 3,656 to 4,637 s each on 4 vCPUs (Intel Xeon).", "r²SCAN+rVV10 relaxation in VASP, 6 runs (98 to 102 atoms): 381 to 978 s each on 16 vCPUs (AMD EPYC, Intel Xeon).", "r²SCAN response to a field in VASP, 4 runs (98 atoms): 1,253 to 2,201 s each on 16 vCPUs (AMD EPYC, Intel Xeon).", "r²SCAN+rVV10 force constants in VASP, 4 runs (98 atoms): 542 to 942 s each on 16 vCPUs (AMD EPYC, Intel Xeon).", "r²SCAN+rVV10 elastic constants in VASP, 6 runs (98 to 102 atoms): 823 to 1,348 s each on 16 vCPUs (AMD EPYC, Intel Xeon).", "HSE06 levels in VASP, 4 runs (98 atoms): 168 to 307 s each on 16 vCPUs (AMD EPYC, Intel Xeon).", "r²SCAN optical spectrum in VASP, 4 runs (98 atoms): 431 to 757 s each on 16 vCPUs (AMD EPYC, Intel Xeon).", "melt and quench on the learned potential PET-MAD-S 1.6 (with VASP's single points, to correct its pressure) (98 atoms): 11,894 s on 4 vCPUs (AMD EPYC)."]}